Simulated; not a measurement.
{"formula": "SrFe2As2", "space_group": "I4/mmm", "property": "Bader charges", "method": {"name": "r²SCAN, with Bader's analysis of the density", "program": "our DFT code", "known_error": "In our tests on over 100 crystals, our DFT code's and VASP's mean charges of an element differed by 0.01 e in the median, and by about 0.3 e at most, in perchlorates, where our DFT code's match a calculation with all the electrons."}, "notes": ["A Bader charge is not an oxidation state: in a salt it's usually smaller, and in an alloy it also counts how the atoms share the space.", "Our own script averages the atoms' charges, and gives any maximum of the density on a bond between two like atoms of a non-metal or metalloid to those atoms.", "Electrons between the atoms, as in an electride, count as an atom's unless the density has a maximum there.", "The remaining notes are on the crystal's structure and ground state.", "In square sheets of Fe in tetrahedra, r²SCAN gives moments that are too large, and often a gap. Real crystals with such sheets are mostly metals, with smaller moments or, as in FeSe and LiFeAs, no magnetic order.", "r²SCAN can give a metal moments that are too large, or that the real one lacks, and can choose the wrong order."], "caution": "The crystal's structure or ground state is in some doubt; see the notes after the results.", "structure": {"cell": {"a": 3.972, "c": 12.664}, "sites": [["Sr", "2a", 0, 0, 0], ["Fe", "4d", 0, 0.5, 0.25], ["As", "4e", 0, 0, 0.3611]], "relaxed_in": "r²SCAN", "starting_structure": "a measured one from the Crystallography Open Database"}, "values": {"mean_charges_e": {"Sr": 1.45, "Fe": 0.5, "As": -1.22}, "mean_basin_volumes_Å3": {"Sr": 19.3, "Fe": 13.2, "As": 27.0}}, "ground_state": {"method": "r²SCAN", "program": "our DFT code", "energy_above_hull_meV_per_atom": 0, "magnetic_order": "antiferromagnetic"}, "notes_on_the_results": {"notes": ["The remaining notes are on the crystal's structure and ground state.", "In its magnetic order, a distortion strains the crystal by up to 2.1%, which is averaged out in the structure that is given."]}, "run_times": {"this_property": ["Our DFT code, r²SCAN single point with Bader charges (10 atoms, 512 k-points, spin-polarised): 33 s on 16 vCPUs (AMD EPYC)."]}}